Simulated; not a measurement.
{"formula": "ZnO", "space_group": "P6_3mc", "property": "the elastic constants, and the bulk, shear and Young's moduli", "method": {"name": "small strains, starting from the crystal as relaxed in BEEF-vdW", "program": "VASP 6.6.1", "run_in": "BEEF-vdW", "as_run": ["VASP strained the relaxed crystal, in BEEF-vdW."], "in_general": "The cell is strained slightly along each independent direction, its atoms are relaxed, and the elastic constants are read from the stresses, in the ground state's own method and magnetic order. The moduli are Hill's means for a dense polycrystal at 0 K. They say how a perfect crystal gives at first, and nothing of when it yields or breaks. Our DFT code, VASP or ABINIT gives the forces and stresses, and our own scripts fit the constants to them. Outside our DFT code they also relax the atoms, and they correct VASP's stress for its cutoff."}, "notes": ["VASP strained the relaxed crystal, in BEEF-vdW."], "values": {"bulk_modulus_in_GPa": 123, "shear_modulus_in_GPa": 43, "Young's_modulus_in_GPa": 115}, "structure": {"cell": {"a": 3.294, "c": 5.329}, "sites": [["Zn", "2b", "1/3", "2/3", 0], ["O", "2b", "1/3", "2/3", 0.3785]], "relaxed_in": "BEEF-vdW", "starting_structure": "a measured one from the Crystallography Open Database"}, "notes_on_the_results": {"notes": ["Elastic constants in GPa (atoms relaxed under strains of about 1%, x along a and y in the plane of a and b): C₁₁ = 185, C₁₂ = 100, C₁₃ = 86.0, C₃₃ = 197, C₄₄ = 37.9.", "A polycrystal, by Hill's mean: bulk modulus 123 GPa, shear modulus 42.8 GPa, Young's modulus 115 GPa, Poisson's ratio 0.34."]}, "run_times": {"this_calculation": ["The learned potential PET-OMat, finite-difference Hessian to precondition DFT's relaxation, 4 runs (4 atoms): 6 to 8 s each on 4 vCPUs (AMD EPYC), summing to 28 s.", "VASP, BEEF-vdW relaxation in a fixed cell for the elastic constants, 4 runs (4 atoms, 1,352 k-points): from 56 s to 2.9 min (both of those: 3 steps) on 16 vCPUs, summing to 7.5 min.", "Together these used 2.0 vCPU-hours."]}}